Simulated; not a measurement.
{"formula": "Ti3Pd4Al", "space_group": "Pmma", "property": "relaxed structure and formation energy", "method": {"name": "r²SCAN", "program": "dft", "known_error": "On alloys and other crystals with few anions or none in our tests, it missed measured formation enthalpies by 0.05 eV per atom and volumes by 1.5% on average. Its competing phases and elements may have used any of our builds. Put on one zero, their energies agreed within 0.13 meV per atom in nine of ten, but about one magnetic run in fifty ended in another state."}, "notes": ["A learned potential took the relaxation's first steps, and DFT finished it. No distortion of lower symmetry was looked for, except any that an order of spins or orbitals brings, so the crystal may be unstable against one.", "The hull is built from a list of measured and predicted phases of these elements, in the same method. Most of those were relaxed by a learned potential and then loosely by DFT, which in a few left the potential's cell as it was.", "In our tests the cohesive energies of 22 transition metals missed by 0.4 eV per atom on average, and a compound carries its elements' errors in proportion.", "The states at the Fermi level are averaged over about 0.1 eV.", "A label such as Ti1 counts that element's sites, in the structure's order.", "The formation energy is relative to ω-Ti (lower in r²SCAN than its usual form), fcc Pd (ferromagnetic in r²SCAN, unlike the real metal; the moments lower that metal by about 10 meV per Pd atom) and fcc Al.", "Our list of phases has no other structure of this formula, so none was compared.", "r²SCAN can give a metal moments that are too large, or that the real one lacks, and can choose the wrong order."], "caution": "Some of these results are doubtful; see the notes after them.", "values": {"formation_energy_eV_per_atom": -0.622, "energy_above_hull_meV_per_atom": 42, "cohesive_energy_eV_per_atom": 4.88, "band_gap_eV": 0.0, "states_at_fermi_level_per_eV_per_atom": 0.77, "unenhanced_sommerfeld_coefficient_mJ_per_K2_per_mol_of_atoms": 1.81, "density_g_per_cm3": 8.12, "volume_Å3_per_atom": 15.24, "magnetic_order": "antiferromagnetic", "kind_of_order_is_decided_in_this_method": false, "net_moment_μB_per_formula_unit": 0.0, "dimensions_of_bonding": 3, "is_polar": false, "nearest_neighbours_Å": {"Ti–Pd": 2.7, "Pd–Al": 2.73}, "neighbours": {"Ti1": "8 Pd (4 at 2.74 and 4 at 2.76 Å), 2 Al at 2.84 Å and 2 Ti at 2.96 Å [cuboctahedron]", "Ti2": "8 Pd (2 at 2.71, 4 at 2.73 and 2 at 2.81 Å) and 4 Ti (2 at 2.84 and 2 at 2.96 Å) [anticuboctahedron]", "Ti3": "8 Pd (2 at 2.70, 4 at 2.72 and 2 at 2.80 Å), 2 Ti at 2.84 Å and 2 Al at 2.95 Å [anticuboctahedron]", "Pd1": "6 Ti (2 at 2.72, 2 at 2.73 and 2 at 2.76 Å), 2 Al at 2.75 Å and 4 Pd (1 at 2.81, 1 at 2.86 and 2 at 2.92 Å) [cuboctahedron]", "Pd2": "6 Ti at 2.70 to 2.81 Å, 2 Al at 2.73 Å and 4 Pd (1 at 2.81, 1 at 2.86 and 2 at 2.92 Å) [anticuboctahedron]", "Al": "8 Pd (4 at 2.73 and 4 at 2.75 Å) and 4 Ti (2 at 2.84 and 2 at 2.95 Å) [cuboctahedron]"}, "lowest_mixture_of_other_formulas": [{"formula": "Pd2TiAl", "space_group": "Fm-3m", "share_of_atoms": 0.5, "formation_energy_eV_per_atom": -0.774, "structure_is_from": "the Materials Project"}, {"formula": "Ti2Pd3", "space_group": "Cmcm", "share_of_atoms": 0.312, "formation_energy_eV_per_atom": -0.616, "structure_is_from": "the Materials Project"}, {"formula": "Ti2Pd", "space_group": "I4/mmm", "share_of_atoms": 0.188, "formation_energy_eV_per_atom": -0.453, "structure_is_from": "the Materials Project"}], "energy_above_that_mixture_meV_per_atom": 42}, "structure": {"cell": {"a": 9.107, "b": 5.675, "c": 4.719}, "sites": [["Ti", "2a", 0, 0, 0], ["Ti", "2e", 0.25, 0, 0.3992], ["Ti", "2f", 0.25, 0.5, 0.3988], ["Pd", "4h", 0, 0.2524, 0.5], ["Pd", "4k", 0.25, 0.2522, 0.8863], ["Al", "2b", 0, 0.5, 0]], "relaxed_in": "r²SCAN", "before_relaxation": {"source": "a calculated one from the Alexandria database", "space_group": "Pmma", "cell": {"a": 9.178, "b": 5.702, "c": 4.744}, "sites": [["Ti", "2a", 0, 0, 0], ["Ti", "2e", 0.25, 0, 0.4041], ["Ti", "2f", 0.25, 0.5, 0.4014], ["Pd", "4h", 0, 0.2513, 0.5], ["Pd", "4k", 0.25, 0.2509, 0.8924], ["Al", "2b", 0, 0.5, 0]]}}, "notes_on_the_results": {"notes": ["The magnetic order is undecided, since the lowest states are too close to rank with confidence."]}, "run_times": {"relaxation_and_ground_state": ["The learned potential PET-MAD, first guess at the structure, which DFT may not use (16 atoms): 14 s on 4 vCPUs (AMD EPYC).", "r²SCAN single point, 2 runs (16 atoms): 13 s (180 k-points, light settings) and 19 s (36 k-points, spin-polarised) on 4 vCPUs (AMD EPYC).", "r²SCAN single point, 35 runs (spin-polarised): from 9 s (16 atoms, 216 k-points, light settings) to 6.5 min (32 atoms, 108 k-points, light settings) on 16 vCPUs, summing to 44 min.", "r²SCAN relaxation, 2 runs (spin-polarised): 31 s (16 atoms, 180 k-points, 5 steps) and 52 s (32 atoms, 96 k-points, 7 steps) on 16 vCPUs.", "r²SCAN single point, 3 runs (16 atoms, 180 k-points, spin-polarised, light settings): 53 s to 5.8 min each on 16 vCPUs (Intel Xeon), summing to 11 min.", "r²SCAN single point with band energies (32 atoms, 192 k-points, bands at 95 k-points, spin-polarised): 1.9 min on 16 vCPUs (Intel Xeon).", "Together these used 16 vCPU-hours."]}}